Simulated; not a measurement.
{"property": "formation energy and charge levels of a defect in a 2D semiconductor or insulator", "host": "monolayer MoS₂ (2H)", "formula": "MoS2", "defect": "Cr on a site of Mo beside O on a site of S", "symbol": "Cr_Mo–O_S", "series": ["Atoms on a site of Mo, beside O on a site of S, in monolayer MoS₂, with what is put in changing", "Monolayers with Cr on the site of a cation beside O on the site of an anion, with the host changing"], "method": "Plane-wave PAW DFT in our DFT code, on a free-standing monolayer that repeats only in its plane, with no symmetry and no vibrations. r²SCAN+rVV10 made 90 rough relaxations in a cell of 48 sites at one k-point, from different sites, remade bonds, random moves and net spins, and from the lowest neutral shapes among 120 relaxations in the learned potential PET-MAD and in another. r²SCAN+rVV10 relaxed the lowest few at each charge in the main cell of 108 sites at Γ, and HSE06, which has no dispersion here, relaxed the lowest few of those, and each charge's shape at the next. r²SCAN+rVV10 also tried HSE06's lowest. rev-vdW-DF2 relaxed only r²SCAN+rVV10's lowest, or failing that HSE06's. Each of these three functionals has its own lattice, which is held. Forces were brought under 0.025 eV/Å. The charges from −2 to +2 were tried. The screened hybrid is a single point on HSE06's structure. It is r²SCAN with a share of exact exchange that follows the sheet's calculated screening, from 6% at short range to 100% at long range. Spin–orbit coupling is only in the values that name it, which are single points with any moment along the normal. Each listed charge's lowest state in the main cell was tested by our DFT code's search for lower electronic states. A charged cell is corrected to a lone defect by our own form of the dielectric-slab correction (after Komsa and others, Phys. Rev. X 4, 031044), with r²SCAN+rVV10's static polarisabilities and the far atoms' potentials.", "lab_check_and_known_error": "This kind missed its lab check for levels, sites and ionisation energies, and passed it for the type of doping. The levels were measured by tunnelling in Mo and W dichalcogenides on substrates, while these sheets are free, and are themselves uncertain by 0.1 to 0.35 eV. With spin–orbit shifts added, HSE06's one-electron levels missed 21 measured depths by 0.30 eV on average (14% of the gap, against a mark of 10%), mostly by being shallower, and ordered 87% of clearly different pairs rightly. Its charge transition levels missed 12 by 0.29 eV (15%), the screened hybrid's by 0.27 (14%), and both ordered only 55% rightly. HSE06 had the measured type of doping in 24 of 26 cases, and the site, shape or spin in 10 of 14, some of them measured on thicker crystals, and two hosts' ionisation energies missed by 3% on average. Before doubtful measurements were set aside those were 25 of 29, 10 of 15 and, for three hosts, 6%. No formation energy was checked against a measurement. In r²SCAN+rVV10, and mostly in Mo and W dichalcogenides, a cell about twice as large moved formation energies and levels by 0.02 eV on average (under 1% of the mean energy or gap), though a shallow carrier's can move by 0.2. In that functional VASP repeated 49 formation energies to 0.02 eV on average (0.7% of their mean size), and 99 levels to under 0.01 eV (0.3% of the gap). In 59 cases from across this kind, a search with three times the starts found an HSE06 state that was over 0.1 eV lower (4% of a typical gap) at 10 of 195 charges, by up to 0.85 eV, though at none in a Mo or W dichalcogenide.", "definitions": "A defect counts as named while its guests stay near their sites and no other atom leaves its own by most of a bond. Other defects of the same atoms, such as swaps, weren't searched in full. Charge transition levels are thermodynamic, between the lowest shapes and spins found at each charge, and include the weakly screened energy of charging a sheet in vacuum. Of the band gaps, only the screened hybrid's and G₀W₀'s have that energy too, so a level just beyond another method's edge (a negative depth) can be inside a free sheet's gap. The screened hybrid's depths can be a few tenths of an eV too large, as its gap is mostly wider than G₀W₀'s and lacks spin–orbit coupling. A substrate or a dielectric would narrow the gap, and make donors and acceptors shallower. A carrier spreads over the cell if its mean weight on the outer half of the atoms is over 60% of that on all. A charge that is only such a carrier isn't counted, and a method that doesn't hold a charge has no value for its levels. A defect that is positive at mid-gap acts as a donor, and one that is negative as an acceptor, while a neutral one may still be a deep trap. There two charges are given where a level lies within 0.1 eV, and a neutral defect's spread carrier counts as given up. The screening length is 2π times the in-plane polarisability. One-electron levels are Kohn–Sham eigenvalues above that method's valence band, aligned by the far atoms with no charge correction. They're among the ten bands on either side of the last filled one, less those that spread over the cell. Without spin or spin–orbit coupling each holds two electrons. HSE06's solid reservoirs have r²SCAN+rVV10's cells, which are scaled to its own minimum unless they hold layers, chains or molecules. In a limit that is rich in one of the host's elements, the monolayer sets the other's, and no further compound is considered. A method in which the monolayer is unstable against its elements has no such limits. Heights count from the bent sheet, and nearest atoms are in Å from the defect's middle, with z along the normal. Moments are Hirshfeld's. A small v is a vacancy.", "notes": ["The functionals differ over magnetic metals, and HSE06 suits them least, so formation energies from metallic Cr are less sure, though the levels don't rest on that. In HSE06, r²SCAN+rVV10 and rev-vdW-DF2 that metal has 3.2, 2.4 and 0.7 μB, and a cohesion of 2.8, 3.7 and 4.3 eV an atom.", "Cr_Mo–O_S(+1) has opposed moments in HSE06, which favours them, so it may be a broken-symmetry stand-in for the true spin state. Its largest moment is 2.0 μB there, and 1.2 in r²SCAN+rVV10.", "Cr_Mo–O_S(0) has opposed moments in HSE06, which favours them, so it may be a broken-symmetry stand-in for the true spin state. Its largest moment is 1.9 μB there, and 1.0 in r²SCAN+rVV10.", "Cr_Mo–O_S(0) ended with other moments in rev-vdW-DF2 than it started with.", "Cr_Mo–O_S(-1) has opposed moments in HSE06, which favours them, so it may be a broken-symmetry stand-in for the true spin state. Its largest moment is 2.0 μB there, and 1.5 in r²SCAN+rVV10.", "At the charge +2, HSE06 didn't hold a further hole at the defect.", "In HSE06 the level to the charge -2 lies well inside the conduction band, and isn't listed."], "host_values": {"lattice_constants_Å": {"HSE06": [3.15], "r²SCAN+rVV10": [3.172], "rev-vdW-DF2": [3.17]}, "bonds_in_HSE06_Å": {"Mo–S": [2.39]}, "band_gap_eV": {"HSE06": 2.22, "screened hybrid": 2.75, "r²SCAN+rVV10": 1.77, "rev-vdW-DF2": 1.73, "r²SCAN+rVV10 with spin–orbit coupling": 1.73, "G₀W₀ from r²SCAN, on HSE06's structure": 2.49}, "valence_band_from_the_vacuum_eV": {"HSE06": -6.38, "screened hybrid": -6.66, "r²SCAN+rVV10": -6.16, "rev-vdW-DF2": -6.16, "r²SCAN+rVV10 with spin–orbit coupling": -6.12}, "static_screening_length_in_r²SCAN+rVV10_Å": 42.2, "formation_energy_eV_per_formula_unit": {"HSE06": -2.92, "r²SCAN+rVV10": -2.78, "rev-vdW-DF2": -2.68}}, "formation_energy_when_neutral_eV": {"from bcc Cr, O₂ gas, bcc Mo and α-S": {"HSE06": 0.82, "r²SCAN+rVV10": -0.16, "rev-vdW-DF2": -0.53}, "on the two limits": "They are lower bounds, since a guest's own compounds with the host's elements may form first, which can raise them by several eV.", "Mo-rich, with Cr from bcc Cr and O from O₂ gas": {"HSE06": -0.64, "r²SCAN+rVV10": -1.55, "rev-vdW-DF2": -1.87}, "S-rich, with Cr from bcc Cr and O from O₂ gas": {"HSE06": -2.1, "r²SCAN+rVV10": -2.94, "rev-vdW-DF2": -3.2}}, "energy_to_part_it_into_its_two_neutral_defects_eV": {"HSE06": -0.01, "r²SCAN+rVV10": -0.05, "rev-vdW-DF2": -0.07}, "charge_with_the_Fermi_level_at_mid_gap": {"HSE06": "0", "screened hybrid": "0", "r²SCAN+rVV10": "0", "rev-vdW-DF2": "0"}, "charges_stable_within_the_gap": {"HSE06": [0, -1], "screened hybrid": [1, 0, -1]}, "charge_transition_levels": [{"transition": "(+1/0)", "from_the_vacuum_eV": {"HSE06": -6.45, "screened hybrid": -6.45, "r²SCAN+rVV10": -6.36, "r²SCAN+rVV10 with spin–orbit coupling": -6.36}, "above_the_valence_band_eV": {"HSE06": -0.08, "screened hybrid": 0.2, "r²SCAN+rVV10": -0.2, "r²SCAN+rVV10 with spin–orbit coupling": -0.24}, "below_the_conduction_band_eV": {"HSE06": 2.3, "screened hybrid": 2.55, "r²SCAN+rVV10": 1.97, "r²SCAN+rVV10 with spin–orbit coupling": 1.97}}, {"transition": "(0/-1)", "from_the_vacuum_eV": {"HSE06": -4.75, "screened hybrid": -4.67, "r²SCAN+rVV10": -4.63, "rev-vdW-DF2": -4.4, "r²SCAN+rVV10 with spin–orbit coupling": -4.63}, "above_the_valence_band_eV": {"HSE06": 1.62, "screened hybrid": 1.99, "r²SCAN+rVV10": 1.53, "rev-vdW-DF2": 1.76, "r²SCAN+rVV10 with spin–orbit coupling": 1.49}, "below_the_conduction_band_eV": {"HSE06": 0.6, "screened hybrid": 0.76, "r²SCAN+rVV10": 0.24, "rev-vdW-DF2": -0.03, "r²SCAN+rVV10 with spin–orbit coupling": 0.24}}], "agreement_of_the_methods": "HSE06, r²SCAN+rVV10 and rev-vdW-DF2 disagree on the sign of the formation energy from the elements, and span 1.35 eV, or 165% of the largest. HSE06, screened hybrid, r²SCAN+rVV10 and rev-vdW-DF2 agree on its charge at mid-gap. From the vacuum, the 3 functionals' (+1/0) levels span 0.09 eV, or 4% of HSE06's gap. From the vacuum, the 4 functionals' (0/-1) levels span 0.35 eV, or 16% of HSE06's gap.", "states": [{"charge": 1, "method": "HSE06", "net_spin_μB": 1, "structure": "One Cr lies 0.12 Å sideways from a site of Mo, with 1 O at 1.95 Å, 5 S at 2.36 (×3) and 2.37 (×2) Å and 6 Mo at 2.99 (×2), 3.16 (×2) and 3.25 (×2) Å. One O lies 0.58 Å inwards from a site of S, with 1 Cr at 1.95 Å and 2 Mo at 2.03 Å. The two sites are 2.39 Å apart. The Cr and the O are 1.96 Å apart.", "largest_moments_μB": ["Cr 2.04", "Mo -0.18", "Mo -0.18", "Mo -0.18", "Mo -0.18", "S -0.11", "S -0.09"], "Bader_charges_e": ["Cr +1.33", "O -1.08"], "one_electron_levels_in_the_gap_eV": {"HSE06": ["1.28: up, empty, 51% on Mo, 32% on S, 16% on Cr", "1.62 (×2): up, empty, 49% on Mo, 31% on S, 18% on Cr", "0.49: down, empty, 55% on Mo, 34% on S, 8% on Cr"], "r²SCAN+rVV10 with spin–orbit coupling": ["0.13: empty", "1.06: empty", "1.26: empty", "1.38: empty"]}, "charge_correction_eV": 0.73, "nearest_atoms": ["Cr 0.00 -0.84 -0.08", "O 0.00 0.84 0.92", "Mo -1.51 1.74 -0.10", "Mo 1.51 1.74 -0.10", "S 1.53 -1.79 1.45", "S -1.53 -1.79 1.45", "S 0.00 0.84 -1.73", "S 1.56 -1.84 -1.54", "S -1.56 -1.84 -1.54", "S 3.07 0.87 1.50", "S -3.07 0.87 1.50", "S -1.54 3.53 1.49", "S 1.54 3.53 1.49", "Mo 1.60 -3.67 -0.01", "Mo -1.60 -3.67 -0.01", "Mo 3.16 -0.94 -0.04", "Mo -3.16 -0.94 -0.04"]}, {"charge": 0, "method": "HSE06", "net_spin_μB": 0, "structure": "One Cr lies 0.05 Å along the normal and 0.11 Å sideways from a site of Mo, with 1 O at 1.98 Å, 5 S at 2.34 Å and 6 Mo at 2.99 (×2), 3.14 (×2) and 3.23 (×2) Å. One O lies 0.56 Å inwards from a site of S, with 1 Cr at 1.98 Å and 2 Mo at 2.03 Å. The two sites are 2.39 Å apart. The Cr and the O are 1.97 Å apart.", "largest_moments_μB": ["Cr 1.93", "Mo -0.25", "Mo -0.25", "Mo -0.23", "Mo -0.23", "Mo -0.19", "Mo -0.19"], "Bader_charges_e": ["Cr +1.32", "O -1.08"], "one_electron_levels_in_the_gap_eV": {"HSE06": ["1.69: up, empty, 56% on Mo, 31% on S, 13% on Cr", "1.81: up, empty, 49% on Mo, 27% on S, 20% on Cr", "1.92: up, empty, 43% on Mo, 35% on S, 21% on Cr", "0.12: down, filled, 55% on Mo, 36% on S, 7% on Cr"], "r²SCAN+rVV10 with spin–orbit coupling": ["0.09: filled", "1.27: empty", "1.46: empty", "1.58: empty"]}, "nearest_atoms": ["Cr 0.00 -0.84 -0.10", "O 0.00 0.84 0.93", "Mo -1.50 1.74 -0.10", "Mo 1.50 1.74 -0.10", "S 1.50 -1.77 1.46", "S -1.50 -1.77 1.45", "S 1.53 -1.84 -1.56", "S -1.53 -1.84 -1.56", "S 0.00 0.84 -1.73", "S 3.07 0.87 1.50", "S -3.07 0.87 1.50", "S -1.54 3.53 1.49", "S 1.54 3.53 1.49", "Mo 1.57 -3.67 -0.02", "Mo -1.57 -3.67 -0.02", "Mo 3.14 -0.94 -0.04", "Mo -3.14 -0.94 -0.04"], "next_states_found": [{"higher_by_eV": {"HSE06": 0.66}, "net_spin_μB": 2, "structure": "One Cr lies 0.05 Å along the normal and 0.14 Å sideways from a site of Mo, with 1 O at 2.00 Å, 5 S at 2.30 (×2), 2.38 (×2) and 2.39 Å and 6 Mo at 2.97, 3.03, 3.12, 3.16, 3.23 and 3.34 Å. One O lies 0.59 Å inwards and 0.07 Å sideways from a site of S, with 1 Cr at 2.00 Å and 2 Mo at 2.04 Å. The two sites are 2.39 Å apart. The Cr and the O are 1.99 Å apart."}]}, {"charge": -1, "method": "HSE06", "net_spin_μB": 1, "structure": "One Cr lies 0.06 Å along the normal and 0.23 Å sideways from a site of Mo, with 1 O at 1.96 Å, 5 S at 2.32, 2.34 (×2) and 2.36 (×2) Å and 6 Mo at 2.92 (×2), 3.13 (×2) and 3.37 (×2) Å. One O lies 0.54 Å inwards and 0.06 Å sideways from a site of S, with 1 Cr at 1.96 Å and 2 Mo at 2.02 Å. The two sites are 2.38 Å apart. The Cr and the O are 1.97 Å apart.", "largest_moments_μB": ["Cr 2.03", "Mo -0.19", "Mo -0.19", "Mo -0.18", "Mo -0.18", "S -0.07", "S -0.07"], "Bader_charges_e": ["Cr +1.34", "O -1.08"], "one_electron_levels_in_the_gap_eV": {"HSE06": ["0.86: up, filled, 55% on Mo, 32% on S, 12% on Cr", "1.94: up, empty, 57% on Mo, 24% on S, 15% on Cr", "0.12: down, filled, 64% on Mo, 29% on S, 5% on Cr", "0.49: down, filled, 59% on Mo, 33% on S, 6% on Cr"], "r²SCAN+rVV10 with spin–orbit coupling": ["0.46: filled", "1.00: filled", "1.55: empty"]}, "charge_correction_eV": 0.77, "nearest_atoms": ["Cr 0.00 -0.83 -0.11", "O 0.00 0.83 0.95", "Mo -1.50 1.68 -0.11", "Mo 1.50 1.68 -0.10", "S -1.45 -1.87 1.43", "S 1.45 -1.87 1.44", "S 1.48 -1.95 -1.54", "S -1.48 -1.95 -1.54", "S 0.00 0.81 -1.75", "S 3.06 0.77 1.49", "S -3.06 0.77 1.49", "S -1.54 3.46 1.49", "S 1.54 3.46 1.50", "Mo 3.12 -1.05 -0.04", "Mo -3.12 -1.05 -0.05", "Mo -1.54 -3.82 -0.01", "Mo 1.55 -3.82 -0.01"]}], "run_times": ["r²SCAN+rVV10 single point in our DFT code (48 atoms): 16 s on 4 vCPUs (AMD EPYC).", "r²SCAN+rVV10 rough relaxations of the search, up to eight in turn, in our DFT code, 22 runs (48 atoms): 45 to 1,310 s each on 4 vCPUs (AMD EPYC, Intel Xeon).", "relaxations with a learned potential, and not DFT (48 atoms): 10 s on one shared H100.", "relaxations with the learned potential PET-MAD, and not DFT (48 atoms): 88 s on 16 vCPUs (Intel Xeon).", "r²SCAN+rVV10 single point in our DFT code, 6 runs (108 atoms): 28 to 178 s each on 16 vCPUs (AMD EPYC, AMD EPYC 9755, Intel Xeon).", "r²SCAN+rVV10 relaxation in our DFT code, 15 runs (108 atoms): 114 to 762 s each on 16 vCPUs (AMD EPYC, AMD EPYC 9755, Intel Xeon).", "HSE06 single point in our DFT code (108 atoms): 13 s on one H200.", "HSE06 relaxation in our DFT code, 10 runs (108 atoms): 13 to 50 s each on one H100.", "HSE06 search for a lower electronic state in our DFT code, 5 runs (108 atoms): 47 to 73 s each on one H100.", "r²SCAN+rVV10 search for a lower electronic state in our DFT code, 4 runs (108 atoms): 204 to 430 s each on 16 vCPUs (AMD EPYC, Intel Xeon).", "screened hybrid single point in our DFT code (108 atoms): 24 s on one H200.", "screened hybrid single point with a search for a lower electronic state in our DFT code, 4 runs (108 atoms): 114 to 125 s each on one H100.", "rev-vdW-DF2 single point in our DFT code (108 atoms): 30 s on 16 vCPUs (AMD EPYC).", "rev-vdW-DF2 relaxation with a search for a lower electronic state in our DFT code, 4 runs (108 atoms): 164 to 511 s each on 16 vCPUs (AMD EPYC, AMD EPYC 9755, Intel Xeon).", "r²SCAN+rVV10 spin–orbit single point in our DFT code (108 atoms): 11 s on one H200.", "r²SCAN+rVV10 spin–orbit single point with a search for a lower electronic state in our DFT code, 4 runs (108 atoms): 29 to 37 s each on one H100."]}